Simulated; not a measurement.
{"formula": "Hf4Mo2Ga3C3", "space_group": "C2/c", "property": "electric field gradients and quadrupole couplings", "method": {"name": "r²SCAN", "program": "dft", "known_error": "In our tests on 74 crystals, 83 quadrupole couplings of various elements lay typically 10% from the measured ones, and within 25% four times in five, though small ones can be far off."}, "notes": ["The gradients are for atoms at rest. Vzz is the tensor's principal value of largest size. A coupling is the size of eQVzz/h, for the isotope's tabulated quadrupole moment Q (Stone, IAEA, INDC(NDS)-0833, 2021). A site's number counts its element's sites in the structure's order.", "Spin–orbit coupling is left out, which can move the gradients at and beside Hf. In our tests it moved some heavy elements' by next to nothing, and Bi's in Bi₂Se₃ by over half."], "caution": "Some of these results are doubtful; see the notes after them.", "structure": {"cell": {"a": 9.552, "b": 5.53, "c": 13.885, "beta": 103.25}, "sites": [["Hf", "8f", 0.1151, 0.0809, 0.0962], ["Hf", "8f", 0.2169, 0.0853, 0.4038], ["Mo", "8f", 0.0595, 0.4144, 0.9191], ["Ga", "4e", 0, 0.8681, 0.25], ["Ga", "8f", 0.1431, 0.442, 0.2492], ["C", "4c", 0.25, 0.25, 0], ["C", "8f", 0.0832, 0.2502, 0.5]], "relaxed_in": "r²SCAN", "starting_structure": "a calculated one from the Open Quantum Materials Database"}, "values": {"sites": {"Hf1": {"Vzz_1e21_V_per_m2": -4.7, "asymmetry": 0.88, "isotope": "177Hf", "quadrupole_coupling_size_MHz": 383, "highest_NQR_line_MHz": 75.3}, "Hf2": {"Vzz_1e21_V_per_m2": 4.22, "asymmetry": 0.87, "isotope": "177Hf", "quadrupole_coupling_size_MHz": 344, "highest_NQR_line_MHz": 67.7}, "Mo": {"Vzz_1e21_V_per_m2": 1.05, "asymmetry": 0.69, "isotope": "95Mo", "quadrupole_coupling_size_MHz": 0.559, "highest_NQR_line_MHz": 0.156}, "Ga1": {"Vzz_1e21_V_per_m2": -13.1, "asymmetry": 0.46, "Vzz_axis": "at 90° to its shortest bond (to Ga)", "isotope": "69Ga", "quadrupole_coupling_size_MHz": 54.3, "highest_NQR_line_MHz": 28.1}, "Ga2": {"Vzz_1e21_V_per_m2": -13.4, "asymmetry": 0.42, "Vzz_axis": "at 89° to its shortest bond (to Ga)", "isotope": "69Ga", "quadrupole_coupling_size_MHz": 55.2, "highest_NQR_line_MHz": 28.4}, "C1": {"Vzz_1e21_V_per_m2": 0.49, "asymmetry": 0.27}, "C2": {"Vzz_1e21_V_per_m2": 0.5, "asymmetry": 0.14}}}, "ground_state": {"method": "r²SCAN", "program": "dft", "energy_above_hull_meV_per_atom": 50, "magnetic_order": "none"}, "notes_on_the_results": {"notes": ["By Löwdin's projections, Ga1's p orbital along the axis of Vzz holds 1.00 electrons, and the two across it 0.67 each on average; Ga2's p orbital along the axis of Vzz holds 1.00 electrons, and the two across it 0.67 each on average. These counts move charge from anions to cations, so they compare only between sites with like neighbours, and to about 0.03 electron. In our tests such counts followed large changes of a gradient, but not always those of about 10%.", "At Hf1, Hf2, Mo, C1 and C2, a coarser mesh of k-points may change the gradient by up to a quarter, or by 0.04 × 10²¹ V/m² where it is small.", "Where the asymmetry is near 1, Vzz's sign and axis say little."]}, "run_times": {"this_property": ["r²SCAN single point with electric field gradients, 2 runs (24 atoms): 23 s (300 k-points) and 2.1 min (576 k-points) on 16 vCPUs.", "r²SCAN single point (24 atoms, 300 k-points): 65 s on 16 vCPUs (Intel Xeon).", "Together these used 57 vCPU-minutes."]}}